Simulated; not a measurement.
{"property": "migration barrier, by several methods", "host": "GaN", "host_structure": "wurtzite", "defect": "interstitial Si", "charge": 4, "unpaired_electrons": 0, "definition": "The highest point of the lowest path that was found on which the guest can travel without end in at least one direction, counted from the defect's lowest form (a form is a relaxed local minimum), at a fixed charge and spin. As for diffusion in equilibrium, the path needn't pass through that form, though a guest that starts there has to get out of it first. The guest may take a host atom's site while that atom stays beside it (within 3.3 Å for the lowest form, unless the path has a lower one, and about 4.7 Å on the way, or 0.3 Å more in the larger cell). It leaves out the energy to form the defect, and any trapping at others. That path is r²SCAN's, for travel within the (0 0 1) plane. A rough first look in r²SCAN tried the charges +4, +2 and 0. This one was taken as the lowest of those over part of the gap. It needn't be the stable one at a given Fermi level.", "in_every_method": "The structures are r²SCAN's, in fixed supercells on the host's r²SCAN lattice, and the other methods' values are at those. A method shares the doubts of those that it builds on. There is no zero-point, thermal or spin–orbit term, and the two functionals have no added dispersion term. The values are for supercells with no spin polarisation, and a state with opposite moments on two parts of the defect can be lower. A charged cell has a uniform background, and no correction, which would nearly cancel in a barrier.", "check_against_measurements": "Only the two functionals were set against measurements of anything like this defect. The search can miss a lower form or path, which no later method would mend, and a measured barrier can include trapping or be along a harder direction.", "methods": [{"method": "r²SCAN", "program": "dft", "how": "Plane-wave PAW DFT, on the host's r²SCAN lattice, with the supercell fixed and all atoms free. Forms were relaxed from many starts and joined by climbing-image elastic bands, in r²SCAN at 420 eV, in 96 sites with one mean-value k-point. The search then went on from its low forms and hops in 300 sites with one mean-value k-point. In all it took 182 relaxations and 164 bands in r²SCAN. r²SCAN's barrier is from single points on the deciding structures, at 520 eV with 2×2×2 k-points. Those runs were made earlier, and aren't among the times below.", "known_error": "It missed 10 loosely measured barriers of interstitials, most in nitrides, by 0.43 eV on average (at worst 1.15 too low).", "doubts": ["Some of these results are doubtful; see the notes after them."], "barrier_eV": 1.9, "notes_on_the_results": {"doubts": ["In r²SCAN another form that isn't compact lies up to 0.1 eV below the one that the barrier counts from. It isn't the zero here, so the barrier may be too low by that much, or the defect may break up before it travels."]}}, {"method": "HSE06", "program": "dft", "how": "r²SCAN's value, plus the change from r²SCAN to HSE06 in self-consistent single points, in 96 sites at 520 eV with one mean-value k-point.", "known_error": "With its own structures it did about as well as r²SCAN on those.", "barrier_eV": 1.89}, {"method": "RPA+ on r²SCAN's orbitals", "program": "dft", "how": "r²SCAN's value, plus the change from r²SCAN to exact exchange with random-phase correlation and a local short-range correction, evaluated once on r²SCAN's orbitals. That is for the whole cell of 96 sites at 500 eV, without the cores' correlation, at the one k-point (½, ½, 0).", "known_error": "It wasn't checked on this sort of defect, and was no nearer than r²SCAN to other guests' measured barriers. Another k-point moved its change by up to 0.24 eV in a test with a small gap, and by 0.03 or less in four others.", "barrier_eV": 2.02, "each_run_with_its_scf": ["72.3 minutes on 32 vCPUs, with 26 GiB", "67.8 minutes on 32 vCPUs, with 26 GiB"]}, {"method": "RPA+ on HSE06's orbitals", "program": "dft", "how": "HSE06's value, plus the change from HSE06 to exact exchange with random-phase correlation and a local short-range correction, evaluated once on HSE06's orbitals. That is for the whole cell of 96 sites at 500 eV, without the cores' correlation, at the one k-point (½, ½, 0).", "known_error": "It wasn't checked on this sort of defect, and was no nearer than r²SCAN to other guests' measured barriers. Other k-points moved its change by up to 0.05 eV in five hops in Si and Ge.", "barrier_eV": 2.01, "each_run_with_its_scf": ["86.8 minutes on 32 vCPUs, with 34 GiB", "86.4 minutes on 32 vCPUs, with 34 GiB"]}, {"method": "CCSD(T) embedded in RPA+", "program": "dft", "how": "The value in RPA+ on HSE06's orbitals, plus the change when coupled cluster with singles, doubles and perturbative triples replaces it for 84 electrons on and around 1 Si, 2 Ga and 8 N, in the same cell and at the same k-point. It keeps about 8 to 11 virtual natural orbitals for each occupied one, with an MP2 correction for more. The rest of the crystal stays in RPA+.", "known_error": "It wasn't checked on this sort of defect, and was no nearer than r²SCAN to other guests' measured barriers. A larger region or more virtual orbitals moved it by up to 0.03 eV in five simple closed-shell hops.", "barrier_eV": 2.01, "each_run_with_its_scf_and_rpa": ["153.0 minutes on 60 vCPUs, with 53 GiB", "164.2 minutes on 60 vCPUs, with 52 GiB"]}], "warnings_in_those_runs": {"correlation_precision": "With these settings, the correlated method runs partly below double precision."}, "structures": {"about": "r²SCAN's places in the smaller cell, in Å, of the atoms near the change, at the minimum and then at the saddle, where like atoms are paired by nearness. The saddle needn't lie beside the minimum, so the arrows needn't show a single hop, and an atom's periodic image may be nearer to the guest than the place that is shown. A star marks CCSD(T)'s region.", "unit_cell_ang": [[3.183, 0.0, 0.0], [-1.591, 2.757, 0.0], [0.0, 0.0, 5.183]], "supercell_ang": [[0.0, 0.0, -10.367], [9.549, -5.513, 0.0], [-9.549, -5.513, 0.0]], "atoms": ["Si* 0.00 0.00 0.00 → -0.58 1.31 1.13", "Ga* 2.84 -3.51 0.96 → 1.62 -2.78 0.00", "Ga* 1.44 -2.66 -0.89 → 0.12 -0.15 -0.86", "N* 0.01 -0.03 1.78 → -0.07 0.09 2.15", "N* -1.61 2.73 1.95 → -1.45 2.59 1.90", "N* -1.44 0.85 -0.59 → -1.42 0.97 -0.34", "N* 1.48 0.79 -0.58 → 1.64 0.94 -0.67", "N* -0.11 -1.64 -0.67 → 0.01 -1.98 -0.72", "N* 1.65 -2.80 2.19 → 1.58 -2.75 1.95", "N* 1.67 -4.56 -0.58 → 1.63 -4.60 -0.64", "N* 3.21 -1.94 -0.59 → 3.18 -1.84 -0.64", "N 3.16 -5.41 1.90 → 3.16 -5.54 1.95", "N 1.56 -2.75 -3.03 → 1.64 -2.80 -3.27", "N 4.66 -2.82 1.90 → 4.78 -2.79 1.96", "N 0.00 0.04 -3.29 → 0.03 -0.04 -3.04", "Ga -1.59 0.90 2.57 → -1.84 0.73 3.03", "Ga -1.51 2.74 0.01 → -1.65 3.01 -0.26", "Ga 3.29 -5.72 -0.11 → 3.20 -5.52 0.01", "Ga 4.98 -2.77 -0.09 → 4.74 -2.77 0.01", "Ga 1.48 -4.68 2.81 → 1.58 -4.60 2.59", "Ga 3.19 -1.73 2.81 → 3.18 -1.86 2.60", "Ga -0.16 -1.75 -2.73 → 0.01 -2.05 -2.69", "N 1.58 2.75 1.95 → 1.53 2.68 1.93", "Ga 1.58 0.89 -2.59 → 1.73 0.99 -2.67", "Ga 3.29 -1.82 -2.67 → 3.19 -1.85 -2.59", "Ga 1.62 -4.71 -2.66 → 1.62 -4.62 -2.59", "N 4.83 -4.64 -0.64 → 4.82 -4.60 -0.60", "Ga 1.59 0.92 2.58 → 1.69 0.90 2.72", "Ga 4.84 -4.65 2.65 → 4.71 -4.62 2.63", "Ga -1.57 0.92 -2.60 → -1.62 0.94 -2.88", "Ga 1.57 2.70 0.02 → 1.64 2.79 -0.04", "Ga -0.02 3.65 2.61 → 0.05 3.72 2.65", "N 0.05 3.68 -0.63 → 0.04 3.71 -0.66", "N -3.17 -0.03 1.94 → -3.23 -0.05 2.03", "Ga 0.03 -5.52 0.05 → 0.03 -5.47 0.00", "Ga -3.12 -0.06 0.01 → -3.20 -0.03 0.08", "Ga 0.00 -1.86 2.57 → -0.01 -1.88 2.60", "Ga 3.18 -0.06 0.05 → 3.21 -0.01 0.02", "Ga -1.62 -2.77 0.02 → -1.59 -2.78 0.02"]}, "run_times": ["r²SCAN single point, in the DFT code, 2 runs (97 atoms): 10 to 14 s each on 16 vCPUs (AMD EPYC).", "HSE06 single point, in the DFT code, 2 runs (97 atoms): 61 to 63 s each on 16 vCPUs (AMD EPYC).", "RPA+ single point, in the DFT code, 4 runs (97 atoms): 4,073 to 5,212 s each on 32 vCPUs (Intel Xeon).", "CCSD(T) within RPA+ single point on HSE06's orbitals, in the DFT code, 2 runs (97 atoms): 9,181 to 9,853 s each on 60 vCPUs (Intel Xeon)."]}